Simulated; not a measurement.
{"formula": "La2PoO2", "space_group": "I4/mmm", "property": "spin–orbit splittings at the band edges", "method": {"name": "r²SCAN with spin–orbit coupling", "program": "dft", "known_error": "In our tests on 11 semiconductors with no atom heavier than tellurium, r²SCAN's split-off energies were typically 5% under the measured ones (in Carrier and Wei, arXiv:cond-mat/0403409), while its gaps are usually too narrow, and its spin splittings have had only one test against measurement (Sakano et al., arXiv:1205.3005)."}, "notes": ["The bands, and so the gap, were made self-consistent with spin–orbit coupling, with no atom moved.", "The crystal has an inversion, which with time reversal keeps every level twofold, so no band's spins are split.", "Coordinates of k are in the reciprocal axes of the conventional cell.", "The remaining notes are on the crystal's structure and ground state.", "Nearly all the compounds of Po from which the hull is built are copies of like elements' compounds, so a missing competing phase is likelier than usual.", "Without spin–orbit coupling, the gap in r²SCAN of a compound of Pb, Bi or Po can be far wider than the real one, as it is in PbTe and Bi₂Te₃.", "With spin–orbit coupling a gap in r²SCAN is usually too narrow, so it needn't be nearer the real one than the gap without."], "values": {"r²SCAN_gap_without_the_coupling_eV": 2.08, "r²SCAN_gap_with_the_coupling_eV": 1.53, "valence_top_at": "Γ", "conduction_bottom_at": "near k = (0.39, 0.39, 1)", "valence_spin_splitting_meV": 0, "valence_spin_splitting_coefficient_α_eV_Å": 0, "conduction_spin_splitting_meV": 0, "conduction_spin_splitting_coefficient_α_eV_Å": 0}, "structure": {"cell": {"a": 4.171, "c": 13.321}, "sites": [["La", "4e", 0, 0, 0.3384], ["Po", "2a", 0, 0, 0], ["O", "4d", 0, 0.5, 0.25]], "relaxed_in": "r²SCAN", "starting_structure": "a guess, made by putting other elements into another crystal's structure, with its cell estimated from like compounds, by learned potentials and a fit to DFT's volumes"}, "ground_state": {"method": "r²SCAN", "program": "dft", "energy_above_hull_meV_per_atom": 0, "magnetic_order": "none"}, "notes_on_the_results": {"notes": ["Without the coupling, neither edge is a threefold level that lies clear of the other bands, so no split-off energy is given."]}, "run_times": {"this_property": ["r²SCAN+SOC single point with band energies (5 atoms, 72 k-points, with a search for the band edges over many further k-points): 37 s on 16 vCPUs (Intel Xeon)."]}}